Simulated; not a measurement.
{"formula": "Gd3CuO6", "space_group": "P-1", "property": "relaxed structure and formation energy", "method": {"name": "r²SCAN", "program": "dft", "known_error": "On oxides and halides in our tests, it missed measured formation enthalpies by 0.07 eV per atom and volumes by 1% on average. Its competing phases and elements may have used any of our builds. Put on one zero, their energies agreed within 0.13 meV per atom in nine of ten, but about one magnetic run in fifty ended in another state."}, "notes": ["A learned potential took the relaxation's first steps, and DFT finished it. No distortion of lower symmetry was looked for, except any that an order of spins or orbitals brings, so the crystal may be unstable against one.", "The hull is built from a list of measured and predicted phases of these elements, in the same method. Most of those were relaxed by a learned potential and then loosely by DFT, which in a few left the potential's cell as it was.", "In our tests the cohesive energies of 22 transition metals missed by 0.4 eV per atom on average, and a compound carries its elements' errors in proportion.", "A label such as Gd1 counts that element's sites, in the structure's order.", "The formation energy is relative to ferromagnetic hcp Gd, fcc Cu and O₂ molecules.", "Our list of phases has no other structure of this formula, so none was compared.", "Its gap is called direct or indirect in the zone of the magnetic cell, which is twice as large as the crystal's primitive cell and folds its bands.", "r²SCAN can choose the wrong magnetic order, or give one to a crystal that really has none."], "values": {"formation_energy_eV_per_atom": -2.968, "energy_above_hull_meV_per_atom": 14, "cohesive_energy_eV_per_atom": 6.27, "band_gap_eV": 0.98, "gap_is_direct": false, "least_direct_gap_eV": 1.25, "density_g_per_cm3": 7.85, "volume_Å3_per_atom": 13.36, "magnetic_order": "antiferromagnetic", "kind_of_order_is_decided_in_this_method": true, "net_moment_μB_per_formula_unit": 0.0, "dimensions_of_bonding": 3, "is_polar": false, "nearest_neighbours_Å": {"Cu–O": 1.83, "Gd–O": 2.23}, "neighbours": {"Gd1": "8 O (4 at 2.31, 2 at 2.37 and 2 at 2.90 Å) [distorted GdO₈ cube]", "Gd2": "7 O at 2.23 to 2.56 Å [1 more O at 3.38 Å]", "Cu": "4 O (2 at 1.83 and 2 at 1.87 Å) [CuO₄ square]", "O1": "1 Cu at 1.83 Å and 3 Gd (1 at 2.33, 1 at 2.37 and 1 at 2.38 Å)", "O2": "1 Cu at 1.87 Å and 4 Gd (3 at 2.40 to 2.56 and 1 at 2.90 Å)", "O3": "4 Gd (1 at 2.23, 1 at 2.28 and 2 at 2.31 Å)"}, "shortest_distances_of_other_pairs_Å": {"Gd–Cu": 3.12, "Gd–Gd": 3.4, "Cu–Cu": 3.68}, "lowest_mixture_of_other_formulas": [{"formula": "Gd2O3", "space_group": "Ia-3", "share_of_atoms": 0.5, "formation_energy_eV_per_atom": -3.722, "structure_is_from": "the Materials Project"}, {"formula": "GdCu2O4", "space_group": "C2/c", "share_of_atoms": 0.35, "formation_energy_eV_per_atom": -1.864, "structure_is_from": "the Materials Project"}, {"formula": "GdO2", "space_group": "C2/m", "share_of_atoms": 0.15, "formation_energy_eV_per_atom": -3.124, "structure_is_by_analogy": true}], "energy_above_that_mixture_meV_per_atom": 14}, "structure": {"cell": {"a": 3.682, "b": 5.452, "c": 6.823, "alpha": 91.61, "beta": 102.54, "gamma": 91.09}, "sites": [["Gd", "1a", 0, 0, 0], ["Gd", "2i", 0.3907, 0.4716, 0.728], ["Cu", "1b", 0, 0, 0.5], ["O", "2i", 0.1238, 0.796, 0.308], ["O", "2i", 0.1424, 0.2782, 0.3778], ["O", "2i", 0.4861, 0.7436, 0.9848]], "relaxed_in": "r²SCAN", "before_relaxation": {"source": "a calculated one, made by putting other elements into a structure from the Materials Project or the Crystallography Open Database and relaxing it with the learned potential PET-OMat", "space_group": "P-1", "cell": {"a": 3.687, "b": 5.484, "c": 6.945, "alpha": 91.15, "beta": 102.26, "gamma": 91.4}, "sites": [["Gd", "1a", 0, 0, 0], ["Gd", "2i", 0.392, 0.4702, 0.729], ["Cu", "1b", 0, 0, 0.5], ["O", "2i", 0.1197, 0.8012, 0.3036], ["O", "2i", 0.1447, 0.2871, 0.3835], ["O", "2i", 0.4825, 0.7428, 0.9816]]}}, "notes_on_the_results": {"notes": ["Through its 8 O, Gd1 shares edges with 10 Gd and 2 Cu, and corners with 2 Gd. Through its 7 O, Gd2 shares edges with 9 Gd and 1 Cu, and corners with 1 Gd and 3 Cu. Through its 4 O, Cu shares edges with 4 Gd, and corners with 6 Gd.", "The relaxed crystal is itself among the listed phases, one built by analogy with a form of Gd₃AuO₆.", "At its size, the gap in r²SCAN is typically 20 to 40% too narrow, by our tests, and can be under half the real one."]}, "run_times": {"relaxation_and_ground_state": ["r²SCAN single point, 5 runs (spin-polarised): from 19 s (10 atoms, 84 k-points) to 3.3 min (20 atoms, 150 k-points) on 4 vCPUs, summing to 5.4 min.", "r²SCAN single point, 21 runs (spin-polarised): from 7 s (10 atoms, 144 k-points, light settings) to 29 s (10 atoms, 300 k-points) on 16 vCPUs (AMD EPYC), summing to 4.9 min.", "r²SCAN relaxation (10 atoms, 144 k-points, spin-polarised, 6 steps): 4 s on one H100 GPU.", "r²SCAN single point with band energies, 2 runs (20 atoms, 150 k-points, spin-polarised): 29 s (bands at 14 k-points) and 74 s (bands at 246 k-points) on 16 vCPUs (AMD EPYC).", "Together these used 2.1 vCPU-hours and 4 s of an H100."]}}